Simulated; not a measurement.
{"formula": "SrNb4O11", "space_group": "P6_322", "property": "vacancy", "of": {"defect": "Sr vacancy", "charge": 0}, "method": {"name": "r²SCAN supercell, relaxed in a fixed cell", "program": "dft", "known_error": "In 25 pure metals the vacancy's energy was 0.3 eV from the measured one on average and up to 1.1 eV off, and five vacancies other than O's in compounds with a gap were 0.2 to 1.1 eV too low; no alloy or metallic compound was checked, and of magnetic compounds only two oxides, whose O vacancies were 0.3 and 0.9 eV too high."}, "notes": ["It is in a supercell of 96 atoms that repeats every 10.9 Å.", "In the compound the chemical potential of Sr is at most its element's, and wherever it is lower, the vacancy costs less by as much.", "Only the neutral defect was calculated, though in a crystal with a gap a charged one may cost less.", "The remaining notes are on the crystal's structure and ground state.", "In a wide-gap oxide of Ti, V, Nb, Ta, Mo or W, the gap in r²SCAN is typically 0 to 15% below the measured edge of absorption, by our tests."], "caution": "Some of these results are doubtful; see the notes after them.", "structure": {"cell": {"a": 6.28, "c": 12.35}, "sites": [["Sr", "2c", "1/3", "2/3", 0.25], ["Nb", "2d", "1/3", "2/3", 0.75], ["Nb", "6g", 0.6446, 0, 0], ["O", "4f", "1/3", "2/3", 0.0346], ["O", "6g", 0.2425, 0, 0], ["O", "12i", 0.0626, 0.4367, 0.6538]], "relaxed_in": "r²SCAN", "starting_structure": "a guess, made by putting other elements into another crystal's structure, and relaxing or resizing it with learned potentials"}, "values": {"formation_energy_with_its_atom_put_in_its_element_eV": 10.7, "element_as": "fcc Sr (space group Fm-3m, ferromagnetic in r²SCAN, unlike the real metal; the moments lower that metal by about 8 meV per Sr atom)", "change_of_net_moment_muB": 0.0}, "ground_state": {"method": "r²SCAN", "program": "dft", "energy_above_hull_meV_per_atom": 0, "magnetic_order": "none"}, "notes_on_the_results": {"notes": ["With no atom moved, it would take 12.04 eV in a run without spin, and perhaps far less with spin.", "Relaxing moves the nearest atoms: 8 O by between 0.49 Å inwards and 0.05 Å outwards. That counts only the distance from the site, and the whole move is up to 1.21 Å. The distances that shorten by 0.4 Å or more, to under 3.6 Å, are 1 O–O from 2.68 to 1.45 Å, 1 Nb–O from 3.95 to 3.08 Å, 1 Nb–O from 4.32 to 3.32 Å and 2 O–O from 3.87 to 2.99 Å.", "The crystal's gap in r²SCAN is 3.22 eV, and the vacancy leaves no level deep in it, and no free electrons or holes.", "A learned potential (PET-OMat) gave DFT its first guess, and found no other low minimum by pushing the atoms around this vacancy. Four further starting structures for DFT had a new bond between two of the vacancy's anions. One of those gave the lowest form. Also relaxed: the same site from a starting structure with bonded anions, 0.10 eV higher (its largest move is O's 0.68 Å, its shortest new contact is O–O at 1.49 Å and its highest filled level lies about 0.6 eV above the valence band); the same site from its first guess, 0.55 eV higher (its largest move is Nb's 0.15 Å); the same site from a starting structure with bonded anions, 1.49 eV higher (its largest move is O's 1.83 Å, its shortest new contact is O–O at 1.44 Å and its highest filled level lies about 0.8 eV above the valence band); the same site from a starting structure with bonded anions, 2.93 eV higher."]}, "run_times": {"this_property": ["The learned potential PET-OMat, relaxations of a supercell with a vacancy (95 atoms, 1 defect position): 77 s on 16 vCPUs (Intel Xeon).", "r²SCAN relaxation in a fixed cell, 7 runs (2×2×2 k-mesh): from 31 s (95 atoms, 7 steps) to 2.4 min (95 atoms, 13 steps) on 16 vCPUs, summing to 9.8 min.", "r²SCAN single point, 13 runs (95 atoms): from 13 s (2×2×2 k-mesh) to 1.9 min (2×2×2 k-mesh, spin-polarised) on 16 vCPUs, summing to 11 min.", "r²SCAN single point, 2 runs (32 atoms): 8 s (24 k-points) and 18 s (81 k-points) on 4 vCPUs (AMD EPYC).", "Together these used 5.8 vCPU-hours.", "Its runs, timed or not, include those on the perfect crystal, but not any shared ones behind its element's energy."]}}